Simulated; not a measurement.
{"formula": "Ag3O", "space_group": "P-31m", "property": "orbital make-up of the electronic states", "method": {"name": "r²SCAN, with Löwdin's projections of the states", "program": "our DFT code", "known_error": "In our tests on 61 crystals, our DFT code and VASP agreed within 0.05 eV on a centre and 1 point on a share nine times in ten, but another choice of orbitals often changes a share by 10 to 60% of itself, and typically moves a centre by 0.1 eV, or by 0.3 for an early metal's d and 0.7 for a metal's p."}, "notes": ["Our DFT code projects the states on free atoms' orbitals, made orthogonal by Löwdin's method, and our own script averages over energy, so counts and shares are approximate.", "A shell's centre is the mean energy of the middle 80% of its filled states, over all its element's atoms, and its marks are the means around their 10% and 90% points. Its count includes its share of the bonds, so a formally empty shell has one too.", "What a shell has below the lowest energy that is counted, as in the 2s bands of N, O and F, is left out, so its count can be short.", "Energies are from the Fermi level, and states are counted down to −12 eV. A shell may have gaps between its marks, so its centre is a mean and needn't be a level. Weight in a distant band can pull a mark far out, and the centre too.", "Densities of states are of both spins, and are converged to about 5%, except beside narrow peaks and in dips. Those at the Fermi level are averaged over about 0.1 eV, so beside a steep edge they take in its tail.", "The rest of the states lies in shells that aren't named, such as most elements' outer s, or in no orbital, as between the atoms. Most metals' empty p shells aren't projected on, so their neighbours' counts and shares take in part of that weight.", "The remaining notes are on the crystal's structure and ground state.", "r²SCAN puts Cu's and Ag's filled d levels too high, so such a compound's gap is typically 0.6 to 1.1 eV too narrow, and can close."], "values": {"filled_shells": {"Ag 4d": {"electrons_per_atom": 9.8, "centre_eV": -3.74, "lower_mark_eV": -5.3, "upper_mark_eV": -2.2}, "O 2p": {"electrons_per_atom": 5.1, "centre_eV": -3.14, "lower_mark_eV": -5.8, "upper_mark_eV": -0.7}}, "states_at_the_fermi_level_per_eV_per_atom": 0.14, "mean_states_per_eV_per_atom_in_ranges_from_the_fermi_level": {"−1.5 to 0 eV": 0.6, "−0.3 to 0 eV": 0.18, "0 to 0.3 eV": 0.078, "0 to 1.5 eV": 0.11}, "shares_at_the_fermi_level_percent": {"O 2p": 43, "Ag 4d": 35, "the rest": 22}, "states_at_the_fermi_level_per_eV_per_atom_of_its_element": {"Ag 4d": 0.064, "O 2p": 0.24}}, "structure": {"cell": {"a": 5.321, "c": 4.973}, "sites": [["Ag", "6k", 0.3113, 0, 0.2795], ["O", "2c", "1/3", "2/3", 0]], "relaxed_in": "r²SCAN", "starting_structure": "a measured one from the Crystallography Open Database"}, "ground_state": {"method": "r²SCAN", "program": "our DFT code", "energy_above_hull_meV_per_atom": 0, "magnetic_order": "none"}, "notes_on_the_results": {"notes": ["Within 1.5 eV of the Fermi level the density of states, per eV and atom and averaged over about 0.1 eV, is highest (0.88) at −1.05 eV. It stays above half of that from −2.03 to −0.43 eV. Within 1.5 eV of the Fermi level it is lowest (0.063) at +0.20 eV."]}, "run_times": {"this_property": ["Our DFT code, r²SCAN single point with density of states (8 atoms, 448 k-points, 2,548-point k-mesh for the density of states): 11 s on 16 vCPUs (Intel Xeon)."]}}